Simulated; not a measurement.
{"series": "cyclo[C(CC)CHCHCHCH]* → CHCHCHCHCCC* on Mo(110)", "what_changes": "the layer that covers the face", "about": "These values are gathered from the members' own records, and the series may have further members that aren't given here. A pair of members is compared in the methods that have both. The methods disagree on it if two put it in opposite orders, each by more than any stated margin, and it's otherwise too close to tell if one is within that margin. Signs are counted likewise. A percentage is null where the mean size is within the margin. Agreement between methods doesn't show that they're right.", "quantities": [{"quantity": "the top above the reactants, in eV", "methods_and_checks": ["Plane-wave PAW DFT. rev-vdW-DF2 made the structures and vibrations, from starts that learned potentials proposed, and r²SCAN+rVV10, optB88-vdW and RPBE are single points on those structures. optB88-vdW is close kin to rev-vdW-DF2, so their agreement shows little. RPBE has no dispersion, so it binds large fragments too weakly, to the slab and to each other. A star marks what is adsorbed. Energies are electronic, with no zero-point energy unless they say so. PET-MAD ran with D3 dispersion. A covered cell keeps its whole layer, and no barrier to getting through that is counted. Against 15 barriers of small molecules on Ru, Rh, Ir and NiAl, derived from measurements (three are those of functionals that match molecular beams, one of them RPBE), the mean absolute error was 0.41 eV (46% of the mean size) in rev-vdW-DF2, 0.50 (55%) in r²SCAN+rVV10, 0.35 (39%) in optB88-vdW and 0.16 (18%) in RPBE. On average rev-vdW-DF2 put the 7 from the gas 0.56 eV (77%) too low, the 5 splittings on the surface 0.29 eV (31%) too low and the 3 recombinations 0.28 eV (22%) too high. In rev-vdW-DF2, 29 differences between them of over 0.2 eV (0.87 on average) were 58% off, and 86% had the right sign. So rev-vdW-DF2 missed our pass mark (0.2 eV and 25%, with differences under 50% off and 85% right in sign). RPBE met it. Trends between faces are barely tested. No measured case had a halogen, a precursor or a large ligand, or was on Mo or a silicide. That check is of clean faces. Among spectators only two values were checked, water's binding among O on Ru and CO's barrier to burning among O on Rh (with 0.44 of a layer, against the measured 0.5), and the mean absolute error was 0.18 eV (20% of the mean size) in rev-vdW-DF2, 0.33 (37%) in r²SCAN+rVV10, 0.18 (21%) in optB88-vdW and 0.27 (30%) in RPBE. These are too few for a pass."], "members": [{"member": "none", "rev-vdW-DF2": 0.93, "r²SCAN+rVV10": 0.94, "optB88-vdW": 0.98, "RPBE": 0.97}, {"member": "O*, 12 in the cell, or 10.7 a nm²", "note": "Its own record lists doubts. ", "rev-vdW-DF2": 1.41, "r²SCAN+rVV10": 1.47, "optB88-vdW": 1.44, "RPBE": 1.55}], "agreement": {"margin": 0.05, "all methods but RPBE": {"on_each_member's_sign": {"agree": 2, "disagree": 0}, "on_each_pair's_order": {"agree": 1, "disagree": 0}}, "all methods": {"on_each_member's_sign": {"agree": 2, "disagree": 0}, "on_each_pair's_order": {"agree": 1, "disagree": 0}}, "r²SCAN+rVV10 against rev-vdW-DF2": {"on_each_member's_sign": {"agree": 2, "disagree": 0}, "on_each_pair's_order": {"agree": 1, "disagree": 0}, "mean_difference": 0.035, "mean_absolute_difference_as_percent_of_the_mean_size": 3.0, "mean_absolute_difference_in_changes_between_members_as_percent_of_their_mean_size": 10.4}, "optB88-vdW against rev-vdW-DF2": {"on_each_member's_sign": {"agree": 2, "disagree": 0}, "on_each_pair's_order": {"agree": 1, "disagree": 0}, "mean_difference": 0.04, "mean_absolute_difference_as_percent_of_the_mean_size": 3.4, "mean_absolute_difference_in_changes_between_members_as_percent_of_their_mean_size": 4.2}, "RPBE against rev-vdW-DF2": {"on_each_member's_sign": {"agree": 2, "disagree": 0}, "on_each_pair's_order": {"agree": 1, "disagree": 0}, "mean_difference": 0.09, "mean_absolute_difference_as_percent_of_the_mean_size": 7.7, "mean_absolute_difference_in_changes_between_members_as_percent_of_their_mean_size": 20.8}}}]}